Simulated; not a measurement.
{"material": "Cmcm ZrSi₂(021) on P4/mbm V₃B₂(201)", "family": "joints between two conductors", "design": {"substrate": "V3B2", "film": "ZrSi2", "fit": 1}, "method": "One abrupt interface between two stoichiometric slabs in vacuum, at 0 K, with the film strained to the substrate. Indices are on the axes of each space group's standard setting. Each crystal was relaxed beforehand in r²SCAN+rVV10 in VASP. The learned potential PET-MAD ranked its faces and endings, and with D3 chose the arrangement, and but for magnetic metals and some other magnets set the film's thinning and inner displacements and each slab's far face, which DFT holds as they are. r²SCAN+rVV10 in our DFT code (PAW, 480 eV, dipole correction) relaxed up to 6 Å on each side of the interface, and the same atoms of each slab alone, for up to three pairs of endings. The values are those of the pair with the highest work of separation less the cost of its two cuts, which is the potential's less what the bare slabs gain in DFT.", "check_against_measurements": {"summary": "The works were compared with published values for 30 pairs. The 6 pairs of solid elements, whose values rest on estimated surface energies, were 0.27 J/m² off (root mean square), but the 24 of a metal on a carbide, nitride or boride, mostly measured as liquid drops and then raised by 28% (the median by which the solid metals' calculated surface energies exceed their liquids' measured surface tensions), were 1.3 J/m² too high on average, and their differences hardly beat predicting none (1.15 against 1.26 J/m²). The work functions of 41 faces, nearly all of elements, were 0.31 eV off, and 0.11 eV too low on average. Works between other compounds, and the distance, are unchecked. About a fifth of the library was added after this comparison: most of its magnets, ordered alloys and semimetals, every crystal of over 24 atoms, and those with Pr, Nd or a noble gas.", "properties": {"work of separation": {"bar": "missed, with an error in a change of 1.18 J/m², against a bar of 0.45 and 1.44 for predicting no change", "least_change_taken_as_resolved": "1.45 J/m²"}, "contact potential": {"bar": "missed, with an error in a change of 0.41 eV, against a bar of 0.30 and 0.82 for predicting no change", "least_change_taken_as_resolved": "0.45 eV"}}}, "warnings": ["Nothing tests how far the two crystals would react in time, or whether this interface could be grown. Other faces, endings or oxygen contents can give very different values."], "substrate": {"formula": "V3B2", "space_group": "P4/mbm", "lattice_lengths_A": [5.698, 5.698, 3.003], "face": "(201)", "cells_in_the_ending": 1, "outer_planes_before_relaxing": "V₂B₂, V₄ at 0.6 Å, B₂ at 0.9 Å, V₂B₂ at 2.1 Å", "on_the_relaxed_bare_face": "each element's outermost atom lies at a depth of 0.0 Å for B and 0.2 Å for V", "bare_work_function_eV": 4.6}, "film": {"formula": "ZrSi2", "space_group": "Cmcm", "lattice_lengths_A": [3.682, 14.811, 3.664], "face": "(021)", "cells_in_the_ending": 1, "outer_planes_before_relaxing": "Si, Si at 0.3 Å, Zr₂ at 1.2 Å, Si at 2.0 Å", "on_the_relaxed_bare_face": "each element's outermost atom lies at a depth of 0.0 Å for Si and 1.1 Å for Zr", "note": "The lattice lengths are the unstrained crystal's, and the bare levels the strained film's.", "bare_work_function_eV": 4.92}, "fit": "3 cells of ZrSi₂(021) on 2 of V₃B₂(201), with [3-12] along [1-1-2], in 94.3 Å² and 192 atoms; the film is strained by +3.2% and +0.2% in the plane and −0.9% along its normal", "values": {"work_of_separation_J_per_m2": 3.59, "shortest_distance_across_A": 2.0, "contact_potential_eV": 0.32}, "standard_errors": {}, "definitions": {"work_of_separation_J_per_m2": "The energy to part the interface into two relaxed slabs, with the film still strained.", "shortest_distance_across_A": "The shortest distance between an atom of the substrate and one of the film.", "contact_potential_eV": "The film's work function less the substrate's, on the bare faces that join."}, "search": ["the learned potential PET-MAD, with D3's dispersion, relaxed 32 placings, and has a work of separation of 4.06 J/m² for this one", "V₃B₂ ends, before relaxing and in one cell of its face, in V₂B₂, V₄ at 0.6 Å, B₂ at 0.9 Å, V₂B₂ at 2.1 Å", "ZrSi₂ ends, before relaxing and in one cell of its face, in Si, Si at 0.3 Å, Zr₂ at 1.2 Å, Si at 2.0 Å"], "other_endings": [], "bonding": "shortest distance across 2.00 Å (Si–B, the film's atom first); contacts within 1.17 times their covalent radii and 0.7 Å of both atoms' shortest: Si–B 4.2 per nm² at 2.00–2.22 Å, Si–V 14.8 per nm² at 2.30–2.88 Å, Zr–B 6.4 per nm² at 2.50–2.93 Å, Zr–V 6.4 per nm² at 2.78–3.12 Å", "structure": {"cell_A": [[5.698, 8.278, 0.0], [-5.698, 8.278, 0.0], [0.0, 0.0, 38.4]], "symbols": "B B V V V V V V B B B B V V V V V V B B B B V V V V V V B B B B V V V V V V B B B B V V V V V V B B B B V V V V V V B B B B V V V V V V B B B B V V V V V V B B B B V V V V V V B B B B V V V V V V B B B B V V V V V V B B B B V V V V V V B B Si Si Zr Zr Si Si Si Si Zr Zr Si Si Si Si Zr Zr Si Si Si Si Zr Zr Si Si Si Si Zr Zr Si Si Si Si Zr Zr Si Si Si Si Zr Zr Si Si Si Si Zr Zr Si Si Si Si Zr Zr Si Si Si Si Zr Zr Si Si Si Si Zr Zr Si Si Si Si Zr Zr Si Si", "substrate_atoms": 120, "positions_from_the_learned_potential_A": [[0.67, 6.33, 7.05], [-3.52, 10.47, 7.05], [1.76, 4.43, 7.25], [-4.61, 8.56, 7.25], [0.04, 2.61, 7.4], [2.8, 6.75, 7.4], [-1.89, 9.14, 7.8], [-0.96, 13.28, 7.8], [-0.64, 15.49, 7.76], [-2.21, 11.35, 7.76], [0.62, 4.13, 9.06], [2.23, 8.27, 9.06], [-3.86, 10.52, 9.25], [1.01, 6.38, 9.25], [-0.0, 0.45, 9.47], [2.85, 4.59, 9.47], [3.87, 6.92, 9.78], [-1.02, 11.06, 9.78], [-0.64, 13.29, 9.96], [-2.22, 9.15, 9.96], [0.63, 1.96, 11.1], [2.22, 6.1, 11.1], [-3.86, 8.32, 11.28], [1.02, 4.19, 11.28], [-0.0, 6.54, 11.56], [-2.85, 10.68, 11.56], [-1.83, 13.02, 11.85], [-1.02, 8.88, 11.85], [-0.63, 11.11, 12.01], [3.48, 6.97, 12.01], [0.64, 8.06, 13.17], [2.22, 3.93, 13.17], [1.84, 6.15, 13.34], [1.01, 2.01, 13.32], [0.01, 4.36, 13.62], [-2.85, 8.49, 13.61], [-1.84, 10.84, 13.9], [-1.02, 14.98, 13.91], [-0.63, 8.92, 14.08], [-2.22, 13.07, 14.09], [0.66, 5.88, 15.27], [-3.49, 10.01, 15.19], [1.84, 3.98, 15.41], [1.04, 8.11, 15.42], [-0.01, 2.2, 15.64], [2.86, 6.3, 15.76], [-1.85, 8.65, 15.96], [-1.01, 12.79, 16.0], [-0.63, 15.02, 16.13], [-2.24, 10.89, 16.11], [0.66, 3.68, 17.37], [2.26, 7.82, 17.43], [-3.9, 10.03, 17.33], [1.02, 5.91, 17.54], [-0.02, 0.06, 17.66], [-2.81, 12.33, 17.89], [4.01, 6.46, 18.08], [-1.03, 10.55, 17.87], [-0.57, 12.73, 18.21], [-2.25, 8.61, 18.2], [0.67, 14.61, 7.05], [2.18, 10.47, 7.05], [1.76, 12.7, 7.25], [1.09, 8.56, 7.25], [0.04, 10.89, 7.4], [-2.89, 6.75, 7.4], [3.81, 9.14, 7.8], [-0.96, 5.0, 7.8], [-0.64, 7.21, 7.76], [3.49, 11.35, 7.76], [0.62, 12.41, 9.06], [-3.47, 8.27, 9.06], [1.84, 10.52, 9.25], [1.01, 14.66, 9.25], [-0.0, 8.73, 9.47], [-2.85, 4.59, 9.47], [-1.82, 6.92, 9.78], [-1.02, 2.78, 9.78], [-0.64, 5.01, 9.96], [3.48, 9.15, 9.96], [0.63, 10.24, 11.1], [-3.48, 6.1, 11.1], [1.83, 8.32, 11.28], [1.02, 12.46, 11.28], [-0.0, 14.82, 11.56], [2.85, 10.68, 11.56], [-1.83, 4.75, 11.85], [4.68, 8.88, 11.85], [-0.63, 2.83, 12.01], [-2.22, 6.97, 12.01], [-5.07, 8.06, 13.15], [2.21, 12.2, 13.16], [-3.86, 6.14, 13.32], [1.01, 10.28, 13.32], [-0.01, 12.63, 13.62], [2.85, 8.49, 13.62], [3.86, 10.85, 13.89], [-1.0, 6.7, 13.92], [5.06, 8.93, 14.06], [-2.21, 4.79, 14.07], [0.62, 14.15, 15.21], [2.21, 10.03, 15.21], [1.83, 12.26, 15.38], [-4.68, 8.1, 15.35], [0.0, 10.44, 15.65], [-2.85, 6.31, 15.67], [3.86, 8.66, 15.95], [-1.01, 4.54, 15.96], [-0.6, 6.76, 16.15], [3.46, 10.94, 16.07], [0.65, 11.94, 17.24], [-3.54, 7.8, 17.34], [1.93, 10.06, 17.4], [0.98, 14.19, 17.37], [0.04, 8.26, 17.79], [2.81, 12.47, 17.86], [-1.82, 6.5, 17.9], [-1.11, 2.44, 17.82], [-0.65, 4.54, 18.14], [3.57, 8.7, 18.12], [2.67, 6.49, 31.35], [-3.03, 10.92, 30.86], [0.77, 8.25, 30.29], [0.77, 4.7, 30.12], [0.77, 1.93, 29.44], [2.67, 6.69, 29.04], [2.67, 4.46, 28.14], [0.77, 9.34, 27.7], [0.77, 6.61, 27.05], [0.77, 2.99, 26.79], [2.67, 8.53, 26.13], [2.67, 5.1, 25.78], [-3.03, 11.17, 24.84], [0.77, 7.73, 24.49], [0.74, 4.96, 23.84], [2.68, 9.66, 23.56], [2.64, 6.92, 22.87], [-3.1, 11.81, 22.48], [0.73, 9.62, 21.68], [0.69, 6.1, 21.31], [0.74, 3.38, 20.18], [2.31, 8.05, 20.18], [2.53, 5.43, 19.84], [-2.82, 10.17, 19.41], [0.77, 14.77, 31.35], [0.77, 10.92, 30.86], [4.57, 8.25, 30.29], [-1.13, 12.98, 30.12], [-1.13, 10.21, 29.44], [0.77, 14.96, 29.04], [0.77, 12.74, 28.14], [4.57, 9.34, 27.7], [-1.13, 14.89, 27.05], [-1.13, 11.27, 26.79], [-4.93, 8.53, 26.13], [0.77, 13.38, 25.78], [0.77, 11.17, 24.84], [4.57, 7.73, 24.49], [-1.14, 13.3, 23.77], [0.77, 1.36, 23.54], [0.82, 15.18, 22.86], [0.81, 11.84, 22.53], [4.56, 8.71, 21.82], [-1.12, 14.54, 21.17], [-1.12, 11.83, 20.62], [-4.44, 7.88, 20.06], [0.98, 13.37, 19.64], [0.68, 10.14, 19.43], [-1.13, 6.49, 31.35], [-1.13, 2.64, 30.86], [-3.03, 8.25, 30.29], [-3.03, 4.7, 30.12], [2.67, 10.21, 29.44], [-1.13, 6.69, 29.04], [-1.13, 4.46, 28.14], [-3.03, 9.34, 27.7], [-3.03, 6.61, 27.05], [2.67, 11.27, 26.79], [-1.13, 8.53, 26.13], [-1.13, 5.1, 25.78], [-1.13, 2.89, 24.84], [-3.03, 7.73, 24.49], [-2.97, 4.94, 23.86], [-1.15, 9.67, 23.58], [-1.15, 6.9, 22.95], [-1.03, 3.24, 22.47], [-3.02, 9.6, 21.64], [-3.0, 6.0, 21.35], [2.76, 11.45, 20.62], [-1.12, 8.09, 20.42], [-1.18, 5.32, 19.9], [4.73, 9.38, 19.67]], "relaxed_positions_A": [[0.67, 6.33, 7.05], [-3.52, 10.47, 7.05], [1.76, 4.43, 7.25], [-4.61, 8.56, 7.25], [0.04, 2.61, 7.4], [2.8, 6.75, 7.4], [-1.89, 9.14, 7.8], [-0.96, 13.28, 7.8], [-0.64, 15.49, 7.76], [-2.21, 11.35, 7.76], [0.62, 4.13, 9.06], [2.23, 8.27, 9.06], [-3.86, 10.52, 9.25], [1.01, 6.38, 9.25], [-0.0, 0.45, 9.47], [2.85, 4.59, 9.47], [3.87, 6.92, 9.78], [-1.02, 11.06, 9.78], [-0.64, 13.29, 9.96], [-2.22, 9.15, 9.96], [0.63, 1.96, 11.1], [2.22, 6.1, 11.1], [-3.86, 8.32, 11.28], [1.02, 4.19, 11.28], [-0.0, 6.54, 11.56], [-2.85, 10.68, 11.56], [-1.83, 13.02, 11.85], [-1.02, 8.88, 11.85], [-0.63, 11.11, 12.01], [3.48, 6.97, 12.01], [0.64, 8.06, 13.18], [2.22, 3.93, 13.18], [1.84, 6.15, 13.34], [1.01, 2.01, 13.32], [0.01, 4.37, 13.62], [-2.85, 8.49, 13.62], [-1.84, 10.85, 13.92], [-1.02, 14.99, 13.93], [-0.63, 8.92, 14.09], [-2.22, 13.07, 14.1], [0.66, 5.89, 15.27], [-3.49, 10.02, 15.21], [1.84, 3.98, 15.41], [1.04, 8.11, 15.42], [-0.01, 2.2, 15.66], [2.86, 6.31, 15.76], [-1.86, 8.66, 15.98], [-1.01, 12.8, 16.02], [-0.64, 15.03, 16.14], [-2.24, 10.89, 16.13], [0.65, 3.68, 17.39], [2.25, 7.83, 17.44], [-3.92, 10.04, 17.36], [1.04, 5.93, 17.51], [-0.02, 0.06, 17.67], [-2.81, 12.34, 17.88], [4.0, 6.49, 18.07], [-1.04, 10.56, 17.9], [-0.58, 12.75, 18.23], [-2.26, 8.61, 18.25], [0.67, 14.61, 7.05], [2.18, 10.47, 7.05], [1.76, 12.7, 7.25], [1.09, 8.56, 7.25], [0.04, 10.89, 7.4], [-2.89, 6.75, 7.4], [3.81, 9.14, 7.8], [-0.96, 5.0, 7.8], [-0.64, 7.21, 7.76], [3.49, 11.35, 7.76], [0.62, 12.41, 9.06], [-3.47, 8.27, 9.06], [1.84, 10.52, 9.25], [1.01, 14.66, 9.25], [-0.0, 8.73, 9.47], [-2.85, 4.59, 9.47], [-1.82, 6.92, 9.78], [-1.02, 2.78, 9.78], [-0.64, 5.01, 9.96], [3.48, 9.15, 9.96], [0.63, 10.24, 11.1], [-3.48, 6.1, 11.1], [1.83, 8.32, 11.28], [1.02, 12.46, 11.28], [-0.0, 14.82, 11.56], [2.85, 10.68, 11.56], [-1.83, 4.75, 11.85], [4.68, 8.88, 11.85], [-0.63, 2.83, 12.01], [-2.22, 6.97, 12.01], [-5.07, 8.06, 13.16], [2.21, 12.21, 13.17], [-3.86, 6.15, 13.33], [1.01, 10.29, 13.33], [-0.0, 12.63, 13.62], [2.85, 8.49, 13.62], [3.86, 10.86, 13.9], [-1.01, 6.71, 13.92], [5.07, 8.94, 14.07], [-2.22, 4.8, 14.07], [0.62, 14.16, 15.21], [2.22, 10.04, 15.22], [1.82, 12.26, 15.38], [-4.68, 8.11, 15.37], [0.0, 10.44, 15.67], [-2.85, 6.32, 15.69], [3.87, 8.67, 15.96], [-1.0, 4.56, 15.96], [-0.6, 6.77, 16.15], [3.47, 10.95, 16.08], [0.65, 11.94, 17.27], [-3.54, 7.8, 17.37], [1.93, 10.07, 17.4], [0.99, 14.2, 17.39], [0.03, 8.27, 17.79], [2.83, 12.48, 17.86], [-1.8, 6.51, 17.93], [-1.13, 2.46, 17.87], [-0.62, 4.58, 18.12], [3.56, 8.72, 18.13], [2.69, 6.45, 31.43], [-3.01, 10.87, 30.94], [0.79, 8.2, 30.37], [0.78, 4.65, 30.2], [0.79, 1.88, 29.53], [2.69, 6.64, 29.12], [2.68, 4.42, 28.22], [0.78, 9.29, 27.78], [0.79, 6.56, 27.13], [0.78, 2.94, 26.87], [2.68, 8.48, 26.21], [2.69, 5.05, 25.86], [-3.01, 11.12, 24.92], [0.79, 7.69, 24.57], [0.76, 4.92, 23.9], [2.69, 9.6, 23.64], [2.63, 6.87, 22.95], [-3.07, 11.77, 22.59], [0.75, 9.58, 21.73], [0.7, 6.06, 21.31], [0.76, 3.36, 20.3], [2.29, 8.04, 20.17], [2.57, 5.41, 19.88], [-2.82, 10.17, 19.45], [0.79, 14.72, 31.43], [0.79, 10.87, 30.94], [4.59, 8.2, 30.37], [-1.11, 12.93, 30.2], [-1.11, 10.16, 29.53], [0.79, 14.92, 29.12], [0.79, 12.69, 28.22], [4.58, 9.29, 27.78], [-1.11, 14.84, 27.13], [-1.11, 11.22, 26.87], [-4.91, 8.48, 26.21], [0.79, 13.33, 25.86], [0.79, 11.12, 24.92], [4.58, 7.69, 24.57], [-1.13, 13.26, 23.87], [0.78, 1.31, 23.62], [0.84, 15.14, 22.95], [0.81, 11.77, 22.63], [4.56, 8.65, 21.86], [-1.09, 14.49, 21.24], [-1.11, 11.8, 20.69], [-4.41, 7.88, 20.08], [1.0, 13.37, 19.66], [0.69, 10.13, 19.45], [-1.11, 6.45, 31.43], [-1.11, 2.59, 30.94], [-3.01, 8.2, 30.37], [-3.01, 4.65, 30.2], [2.69, 10.16, 29.53], [-1.11, 6.64, 29.12], [-1.11, 4.42, 28.22], [-3.01, 9.29, 27.78], [-3.01, 6.56, 27.13], [2.68, 11.22, 26.87], [-1.11, 8.48, 26.21], [-1.11, 5.05, 25.86], [-1.11, 2.84, 24.92], [-3.01, 7.69, 24.57], [-2.97, 4.9, 23.93], [-1.12, 9.62, 23.65], [-1.15, 6.85, 23.02], [-1.04, 3.22, 22.56], [-3.0, 9.57, 21.69], [-2.99, 5.98, 21.39], [2.76, 11.42, 20.69], [-1.12, 8.07, 20.46], [-1.21, 5.25, 19.91], [4.73, 9.36, 19.71]], "largest_force_eV_per_A": 0.024}, "run_times": ["structure search with the learned potential PET-MAD and D3 (192 atoms): 353 s on 16 vCPUs (AMD EPYC).", "r²SCAN+rVV10 relaxation of a slab in our DFT code, 3 runs (72 to 192 atoms): 40 to 252 s each on 16 vCPUs (AMD EPYC).", "r²SCAN+rVV10 single point of a slab in our DFT code (192 atoms): 299 s on 60 vCPUs (Intel Xeon).", "r²SCAN+rVV10 single point of a slab in our DFT code, 2 runs (72 to 120 atoms): 49 to 85 s each on 16 vCPUs (AMD EPYC, Intel Xeon)."]}